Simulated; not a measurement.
{"formula": "CsNaIn2I8", "space_group": "P-3", "property": "orbital make-up of the electronic states", "method": {"name": "r²SCAN+rVV10, with Löwdin's projections of the states", "program": "our DFT code", "known_error": "In our tests on 61 crystals, our DFT code and VASP agreed within 0.05 eV on a centre and 1 point on a share nine times in ten, but another choice of orbitals often changes a share by 10 to 60% of itself, and typically moves a centre by 0.1 eV, or by 0.3 for an early metal's d and 0.7 for a metal's p."}, "notes": ["Our DFT code projects the states on free atoms' orbitals, made orthogonal by Löwdin's method, and our own script averages over energy, so counts and shares are approximate.", "A shell's centre is the mean energy of the middle 80% of its filled states, over all its element's atoms, and its marks are the means around their 10% and 90% points. Its count includes its share of the bonds, so a formally empty shell has one too.", "Energies are from the valence-band top, and states are counted down to −17 eV. A shell may have gaps between its marks, so its centre is a mean and needn't be a level. Weight in a distant band can pull a mark far out, and the centre too.", "The shares of the highest filled and the lowest empty state are means over any states that are degenerate with them. Those within 0.3 eV can differ, since a flatter band nearby can outweigh that state.", "The rest of the states lies in shells that aren't named, such as most elements' outer s, or in no orbital, as between the atoms. Most metals' empty p shells aren't projected on, so their neighbours' counts and shares take in part of that weight.", "The empty d shell of Cs isn't projected on, so the other atoms' shares take in part of that weight.", "These states are calculated without spin–orbit coupling, which would split Cs 5p, I 5p and In 5p.", "The remaining notes are on the crystal's structure and ground state.", "The gap of a halide in r²SCAN+rVV10 is typically 25 to 35% too narrow, by our tests.", "With spin–orbit coupling a gap in r²SCAN+rVV10 is usually too narrow, so it needn't be nearer the real one than the gap without."], "values": {"filled_shells": {"Cs 5p": {"electrons_per_atom": 6.0, "centre_eV": -7.36, "lower_mark_eV": -7.4, "upper_mark_eV": -7.3}, "In 5s": {"electrons_per_atom": 1.0, "centre_eV": -5.56, "lower_mark_eV": -11.8, "upper_mark_eV": -4.5}, "In 5p": {"electrons_per_atom": 1.6, "centre_eV": null, "lower_mark_eV": null, "upper_mark_eV": -1.3}, "I 5p": {"electrons_per_atom": 5.3, "centre_eV": -1.13, "lower_mark_eV": -2.8, "upper_mark_eV": -0.2}}, "shares_within_0.3_eV_of_the_valence_band_top_percent": {"I 5p": 98, "the rest": 1}, "shares_within_0.3_eV_of_the_conduction_band_bottom_percent": {"I 5p": 47, "In 5s": 42, "In 5p": 1, "the rest": 9}, "shares_of_the_highest_filled_state_percent": {"I 5p": 99, "the rest": 1}, "shares_of_the_lowest_empty_state_percent": {"In 5s": 38, "I 5p": 37, "In 5p": 1, "the rest": 25}}, "structure": {"cell": {"a": 7.487, "c": 10.74}, "sites": [["Cs", "1a", 0, 0, 0], ["Na", "1b", 0, 0, 0.5], ["In", "2d", "1/3", "2/3", 0.2494], ["I", "2d", "1/3", "2/3", -0.0045], ["I", "6g", 0.0219, 0.3451, 0.676]], "relaxed_in": "r²SCAN+rVV10", "starting_structure": "a calculated one from the Alexandria database"}, "ground_state": {"method": "r²SCAN+rVV10", "program": "our DFT code", "energy_above_hull_meV_per_atom": 2, "magnetic_order": "none"}, "notes_on_the_results": {"notes": ["Part of In 5p lies far down, among the s bands, which pull its lower mark down to −11.4 eV, and can pull its centre too, which comes out at −4.54 eV, so neither is given as a value.", "The highest energy at which Cs 5p holds most of the states is −7.33 eV, and the next band begins 2.60 eV above that."]}, "run_times": {"this_property": ["Our DFT code, r²SCAN+rVV10 single point with density of states (12 atoms, 48 k-points, 486-point k-mesh for the density of states): 37 s on 16 vCPUs (Intel Xeon)."]}}